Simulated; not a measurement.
{"formula": "Cu2UO2(PO4)2", "space_group": "C2/m", "property": "band gap", "method": {"name": "HSE06, without phonons or spin–orbit coupling, but for the values that name the coupling", "program": "dft", "known_error": "In our tests on nine magnetic oxides of copper, HSE06's gap was always wider than the measured one, by 1.4 eV on average."}, "notes": ["Whether the gap is direct is judged in the zone of the magnetic cell, which is twice as large as the crystal's primitive cell and folds its bands.", "Excitations within a partly filled d shell can absorb light far below this gap.", "That is with the moments along c, and is only an estimate, since a magnet's band edges may be other states in the two methods.", "The remaining notes are on the crystal's structure and ground state.", "r²SCAN can choose the wrong magnetic order, or give one to a crystal that really has none."], "structure": {"cell": {"a": 14.124, "b": 5.775, "c": 5.036, "beta": 107.42}, "sites": [["Cu", "4e", 0.25, 0.25, 0], ["U", "2c", 0, 0, 0.5], ["P", "4i", 0.3502, 0, 0.5822], ["O", "4i", 0.0928, 0, 0.8365], ["O", "4i", 0.2796, 0, 0.276], ["O", "4i", 0.284, 0, 0.7806], ["O", "8j", 0.0878, 0.2815, 0.3671]], "relaxed_in": "r²SCAN", "starting_structure": "a calculated one from the Materials Project"}, "values": {"band_gap_eV": 4.04, "gap_type": "indirect", "least_direct_gap_eV": 4.17, "band_gap_with_spin_orbit_eV": 3.95, "sizes_of_the_largest_moments_within_atomic_spheres_μB": {"Cu": 0.79}}, "ground_state": {"method": "r²SCAN", "program": "dft", "energy_above_hull_meV_per_atom": 0, "band_gap_eV": 1.76, "band_gap_with_spin_orbit_eV": 1.67, "magnetic_order": "antiferromagnetic"}, "notes_on_the_results": {"notes": ["A uranyl group also absorbs light from about 2.5 eV (Skrodzki et al., 2018, Sci. Rep. 8, 11629), by an excitation within the group, which a band gap leaves out.", "The gap with spin–orbit coupling is HSE06's, less the 0.09 eV that the coupling takes from the gap in r²SCAN on this structure."]}, "run_times": {"this_property": ["HSE06 single point with band energies (30 atoms, 24 k-points, bands at 4 k-points, spin-polarised): 8.6 min on 16 vCPUs (AMD EPYC)."]}}